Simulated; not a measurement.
{"formula": "BaAsF5", "space_group": "P-1", "property": "band gap", "method": {"name": "HSE06, without phonons or spin–orbit coupling, but for the values that name the coupling", "program": "dft"}, "notes": ["HSE06's band edges were sought on its k-mesh, at points where the ground state's bands lie at or near their edges, and where its own levels pointed to a narrower gap. So a place that symmetry doesn't fix is usually taken from those bands, and is only rough.", "Coordinates of k are in the reciprocal axes of the conventional cell."], "values": {"band_gap_eV": 6.98, "gap_type": "indirect", "valence_top_at": "zone-boundary point k = (0.5, 0.5, −0.5)", "conduction_bottom_at": "zone-boundary point k = (0, 0.5, −0.5)", "least_direct_gap_eV": 7.1, "least_direct_gap_at": "near k = (0.42, 0.38, −0.42)", "band_gap_with_spin_orbit_eV": 6.97}, "structure": {"cell": {"a": 4.587, "b": 6.044, "c": 8.267, "alpha": 91.64, "beta": 103.64, "gamma": 90.13}, "sites": [["Ba", "2i", 0.1918, 0.2631, 0.3563], ["As", "2i", 0.323, 0.2186, 0.8441], ["F", "2i", 0.0596, 0.7401, 0.2565], ["F", "2i", 0.221, 0.956, 0.912], ["F", "2i", 0.2481, 0.3443, 0.0348], ["F", "2i", 0.3043, 0.5229, 0.6239], ["F", "2i", 0.3115, 0.0141, 0.6251]], "relaxed_in": "r²SCAN", "starting_structure": "a guess, made by putting other elements into another crystal's structure, and relaxing or resizing it with learned potentials"}, "ground_state": {"method": "r²SCAN", "program": "dft", "energy_above_hull_meV_per_atom": 0, "band_gap_eV": 5.92, "magnetic_order": "none"}, "notes_on_the_results": {"notes": ["The gap with spin–orbit coupling is HSE06's, less the 0.01 eV that the coupling takes from the gap in r²SCAN on this structure."], "on_the_method": {"known_error": "In our tests on 19 halides to which it gave over 6 eV, HSE06 was 2 eV narrower than the measured gap on average."}}, "run_times": {"this_property": ["HSE06 single point with band energies (14 atoms, 24 k-points, bands at 6 k-points): 15 s on 16 vCPUs (AMD EPYC).", "r²SCAN+SOC single point with band energies (14 atoms, 40 k-points, with a search for the band edges over many further k-points): 16 s on 16 vCPUs (AMD EPYC).", "Together these used 8.3 vCPU-minutes.", "Of these, the runs added for a study of the band edges with spin–orbit coupling (methods run: r²SCAN+SOC) used 4.3 vCPU-minutes.", "A calculation may also rest on runs that weren't added for it."]}}